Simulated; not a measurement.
{"formula": "Mg3WN4", "space_group": "Pmn2_1", "property": "doping limits", "method": {"name": "r²SCAN supercells of the charged native defects, at one k-point, corrected for their size, and set against HSE06's band edges", "program": "VASP 6.6.1, with our DFT code for the band edges and the permittivity, and pydefect 0.10.1 for the correction", "known_error": "Where two crystals' limits differed by 0.75 eV or more, the one with the lower value had reached the higher measured carrier density in 26 of 26 p-type pairs, mostly against three oxides, and 36 of 47 n-type ones, and in wide gaps the limits can be too hopeful by 0.7 eV or more."}, "notes": ["The limits are from vacancies of Mg, W and N; the vacancy of a whole WN₄ ion; interstitial Mg, W and N; the antisites N on Mg, N on W, Mg on N, W on N, W on Mg and Mg on W. Net charges are in brackets, with any spin. With its electrons paired, each is taken at its usual charges, or, if it has none, at growing charges of both signs, up to one that is too great for it, and beyond 4 only as far as its ions' full charges lead. Unpaired electrons are tried where one of those states has a level for them. A listed state needn't be the defect's stable one anywhere in the gap, and at a high charge may include carriers that the host traps beside it. No molecular ion was calculated as an interstitial. The supercell has 64 atoms, and its images lie 10.3 Å apart. There, at one mean-value k-point, away from Γ, VASP relaxed 169 defect structures with PBEsol, and then, with r²SCAN, each defect's best at each charge that it held. A relaxation stops, often at its first step in the second functional, once it is predicted to gain under 4 meV more in the first or 8 meV in the second, and that gain is counted. One that runs out of steps may have up to 50 meV left. The size correction (after Kumagai and Oba) uses a static permittivity of 8.0 to 9.9 by axis.", "A limit is the Fermi level at which the first of these native defects costs nothing, and says nothing of whether a dopant dissolves or is shallow.", "The remaining notes are on the crystal's structure and ground state.", "The gap in r²SCAN is typically 20 to 30% too narrow, by our tests."], "caution": "Some of these results are doubtful; see the notes after them.", "values": {"host_band_gap_eV": 4.83, "p_type_limit_above_valence_band_eV": 0.74, "n_type_limit_below_conduction_band_eV": 0.14, "growth_for_these_limits": "the best for each doping", "are_only_lower_bounds": true}, "structure": {"cell": {"a": 6.734, "b": 5.821, "c": 5.243}, "sites": [["Mg", "2a", 0, 0.1622, 0], ["Mg", "4b", 0.2477, 0.3312, 0.4994], ["W", "2a", 0, 0.8295, 0.4911], ["N", "2a", 0, 0.1361, 0.5978], ["N", "2a", 0, 0.8271, 0.1378], ["N", "4b", 0.2308, 0.6772, 0.5986]], "relaxed_in": "r²SCAN", "starting_structure": "a calculated one from the Open Quantum Materials Database"}, "ground_state": {"method": "r²SCAN", "program": "our DFT code", "energy_above_hull_meV_per_atom": 0, "magnetic_order": "none"}, "notes_on_the_results": {"notes": ["Aligned by the mean electrostatic potential, HSE06's valence-band top lies 0.54 eV below r²SCAN's, and its conduction-band bottom 0.21 eV above r²SCAN's, whose gap is 4.07 eV with the supercell's settings. These values leave out spin–orbit coupling, which narrows the ground state's gap by 0.06 eV. HSE06 can make a gap this wide too narrow, and both limits too hopeful. In our tests the limits were up to 0.7 eV too hopeful in main-group oxides and nitrides, and the gaps fell shortest in salts, while those of titanates and a tantalate were about right. The chemical potentials are bounded by the crystal's competing phases, calculated in our DFT code with r²SCAN at 0 K, and by N₂ at 1000 K and 1 bar, with free energies from CODATA and the NIST-JANAF tables. Any lower form of its own formula is ignored.", "p-type limit: 0.74 eV, counted from the valence-band top into the gap. With the Fermi level there, interstitial Mg (2+) and W on Mg (4+) cost nothing. This is in the growth that favours p-type doping most, with chemical potentials, counted from the elements at 0 K, of −1.06 eV for Mg, −1.30 eV for W and −1.03 eV for N, in equilibrium with N₂ gas at 1000 K and 1 bar.", "In that growth, with the Fermi level at the valence-band top, the formation energies, in the order in which the donors would pin it, are −1.48 eV for interstitial Mg (2+), −2.97 eV for W on Mg (4+), −2.00 eV for W on Mg (3+, spin 1/2), −1.91 eV for Mg on N (3+), −1.04 eV for Mg on N (4+, spin 1/2), −1.27 eV for Mg on N (5+), −0.38 eV for the N vacancy (2+, spin 1/2), −0.38 eV for the WN₄ vacancy (6+), −0.04 eV for the N vacancy (+), 0.06 eV for interstitial W (5+, spin 1/2), 0.08 eV for the N vacancy (3+), 0.26 eV for interstitial W (6+), 1.13 eV for W on N (6+, spin 1/2), 1.57 eV for W on N (7+), 0.51 eV for Mg on N (2+, spin 1/2), 1.83 eV for W on N (5+, spin 1), 2.34 eV for W on N (4+, spin 1/2), 1.88 eV for interstitial N (3+), 2.85 eV for W on N (3+), 1.96 eV for interstitial N (2+, spin 1/2), 4.91 eV for N on Mg (4+, spin 1/2), 4.72 eV for N on Mg (3+), 2.07 eV for interstitial Mg (+, spin 1/2), 4.57 eV for W on N (2+, spin 1/2), 2.51 eV for interstitial N (+), 5.20 eV for N on Mg (2+, spin 1/2), 9.59 eV for N on W (3+), 7.11 eV for N on W (2+, spin 3/2), 3.97 eV for Mg on N (+), 5.91 eV for N on Mg (+), 7.21 eV for W on N (+) and 7.55 eV for N on W (+, spin 1). Where a defect costs more at a greater charge, by these energies it never takes that charge with the Fermi level in the gap. Interstitial Mg (2+) has 4 N at 2.05 to 2.25 Å and 2 Mg at 2.48 Å.", "n-type limit: 0.14 eV, counted from the conduction-band bottom into the gap. With the Fermi level there, the Mg vacancy (2−) costs nothing. By HSE06's edges that is too near the edge to tell whether n-type doping is hindered. This is in the growth that favours n-type doping most, with chemical potentials, counted from the elements at 0 K, of −0.31 eV for Mg, −0.30 eV for W and −1.85 eV for N, in equilibrium with solid Mg₃N₂ from the Materials Project and solid MgWN₂ (structure by analogy). The limit depends on how stable solid MgWN₂ really is, for which only a predicted structure was used.", "In that growth, with the Fermi level at the conduction-band bottom, the formation energies, in the order in which the acceptors would pin it, are −0.28 eV for the Mg vacancy (2−), −0.13 eV for Mg on W (4−), 0.69 eV for Mg on W (3−, spin 1/2), 1.21 eV for interstitial N (3−), 3.00 eV for N on Mg (5−), 1.80 eV for the N vacancy (3−), 1.47 eV for the N vacancy (2−, spin 1/2), 3.22 eV for N on Mg (4−, spin 1/2), 5.81 eV for the W vacancy (6−), 2.08 eV for interstitial N (2−, spin 1/2), 5.29 eV for the W vacancy (5−, spin 1/2), 3.19 eV for N on Mg (3−), 1.41 eV for the N vacancy (−, spin 1), 8.85 eV for N on W (5−), 7.15 eV for N on W (4−, spin 1/2), 5.40 eV for Mg on N (3−), 3.91 eV for N on Mg (2−, spin 1/2), 6.56 eV for W on N (3−), 6.99 eV for N on W (3−), 5.05 eV for Mg on N (2−, spin 1/2), 2.72 eV for interstitial N (−), 6.64 eV for W on N (2−, spin 1/2), 3.56 eV for the Mg vacancy (−, spin 1/2), 7.84 eV for N on W (2−, spin 1/2), 5.26 eV for Mg on N (−, spin 1), 6.24 eV for N on Mg (−, spin 1), 7.06 eV for W on N (−) and 9.00 eV for N on W (−). Where a defect costs more at a greater charge, by these energies it never takes that charge with the Fermi level in the gap. Around the Mg vacancy (2−), its 4 nearest N (at first 2.08 to 2.11 Å away) move about 0.2 Å outwards.", "The WN₄ vacancy (5+) and N on W (4+) are left out, since each doesn't hold that charge here, and takes electrons from the valence band or from distant atoms. N on W (7−) and N on W (6−) are left out, since each doesn't hold that charge here, and gives electrons to the conduction band or to distant atoms. Whether a defect holds a charge was tested only in PBEsol or r²SCAN, so a state that is left out might be held with the Fermi level between r²SCAN's band edge and HSE06's. The n-type limit lies beyond r²SCAN's own band edge, so such a state could pin the Fermi level sooner. A hole or an electron in a wide orbital that is made of a band's own states is taken to move with that band's edge from r²SCAN to HSE06. The formation energies above include that change, which is 0.54 eV for the Mg vacancy (−, spin 1/2) and 0.42 eV for N on W (5−).", "A self-trapped electron in the perfect crystal, which isn't counted here, costs nothing with the Fermi level 0.37 eV below the conduction-band bottom, so by this method it pins the Fermi level there first."]}, "run_times": {"this_property": ["Our DFT code, r²SCAN single point (16 atoms, 48 k-points): 9 s on 4 vCPUs (Intel Xeon 6975P-C).", "Our DFT code, HSE06 single point with band energies (16 atoms, 36 k-points, bands at 8 k-points): 68 s on 16 vCPUs (AMD EPYC).", "Our DFT code, r²SCAN single point with band energies (16 atoms, 108 k-points, bands at 4 k-points): 16 s on 4 vCPUs (Intel Xeon 6975P-C).", "Our DFT code, r²SCAN DFPT Γ-point phonons, permittivity and Born charges with their ground state (16 atoms, 48 k-points, further k-points of its own for the field's response): 95 s on 4 vCPUs (Intel Xeon Platinum 8488C).", "pydefect, finite-size charge corrections, 237 runs: 2 to 3 s each on 4 vCPUs (Intel Xeon), summing to 8.1 min.", "Its runs, timed or not, include those on the perfect crystal, and any on an element, but not those behind its hull of competing phases."]}}